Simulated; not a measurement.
{"formula": "NaTl3Np3S8", "space_group": "R-3m", "property": "band gap", "method": {"name": "HSE06, without phonons or spin–orbit coupling", "program": "dft", "known_error": "We have no test on such magnets, and in our tests on four magnetic dioxides of actinides HSE06 missed the measured gap by 0.3 eV on average."}, "notes": ["The least direct gap is taken within one spin.", "Spin–orbit coupling, which is left out, splits a partly filled f shell, and may change this gap markedly.", "Coordinates of k are in the reciprocal axes of the conventional cell.", "The remaining notes are on the crystal's structure and ground state.", "A partly filled 5f shell has several states in r²SCAN, and a calculation can end in one that is up to 0.1 eV per atom above the lowest, with another gap and another ranking of the magnetic orders.", "The ground state's moments on neptunium are the spins alone, without the orbital moments that spin–orbit coupling brings. The real moments on neptunium, and their order, may be quite different, or they may vanish.", "r²SCAN puts the filled 5f levels of neptunium too high and the empty ones too low, so the real gap may be much wider than r²SCAN's.", "r²SCAN+rVV10 can choose the wrong magnetic order, or give one to a crystal that really has none."], "structure": {"cell": {"a": 8.044, "c": 21.896}, "sites": [["Na", "3a", 0, 0, 0], ["Tl", "9d", 0.5, 0, 0.5], ["Np", "9e", 0.5, 0, 0], ["S", "6c", 0, 0, 0.2651], ["S", "18h", 0.1566, 0.8434, 0.6008]], "relaxed_in": "r²SCAN+rVV10", "starting_structure": "a calculated one from the Alexandria database"}, "values": {"band_gap_eV": 1.88, "gap_type": "indirect", "valence_top_at": "zone-boundary point k = (0, 0, 1.5)", "conduction_bottom_at": "zone-boundary point k = (0, 0.5, 1)", "least_direct_gap_eV": 2.1, "least_direct_gap_at": "zone-boundary point k = (0, 0.5, 1)", "band_gap_with_spin_orbit_eV": null}, "ground_state": {"method": "r²SCAN+rVV10", "program": "dft", "energy_above_hull_meV_per_atom": 72, "band_gap_eV": 0.93, "band_gap_with_spin_orbit_eV": 0.72, "magnetic_order": "ferrimagnetic"}, "notes_on_the_results": {"notes": ["Both edges belong to the majority spin.", "HSE06 with spin–orbit coupling isn't set up here for magnets. The change that the coupling makes in r²SCAN+rVV10 would leave a gap of 1.66 eV, but what it does to this partly filled shell there needn't hold in HSE06."]}, "run_times": {"this_property": ["HSE06 single point with band energies, with its SCF unconverged (15 atoms, 3×3×3 k-mesh, bands at 6 k-points, spin-polarised): 1.7 min on 16 vCPUs (Intel Xeon).", "HSE06 single point with band energies, 2 runs (15 atoms, 3×3×3 k-mesh, bands at 6 k-points, spin-polarised): 11 to 22 min each on 16 vCPUs (Intel Xeon).", "PBEsol+U single point, 2 runs (15 atoms, 9 k-points, spin-polarised): 29 s to 2.9 min each on 4 vCPUs (Intel Xeon).", "PBEsol+U search for the lowest filling of the orbitals (15 atoms, 9 k-points, spin-polarised, light settings): 6.1 min on 4 vCPUs (Intel Xeon).", "Together these used 9.8 vCPU-hours."]}}